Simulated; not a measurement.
{"step": "Ti(N(CH3)2)2(NH2)Cl* → Ti(N(CH3)2)2(NH)Cl* + H*", "face": "TiN(100)", "about": "Part of a network of reactions for the thermal atomic layer deposition of TiN on itself. The slab was cut from the crystal at rev-vdW-DF2's lattice (a = 4.230 Å), and is 6.4 Å thick, with its lowest 50% of atoms held and N and Ti outermost. In rev-vdW-DF2 it had the lowest surface energy of 6 endings with the film's own formula, of 6 low-index faces that aren't polar, each in its smallest cell. In rev-vdW-DF2's tests of this slab with Cl, CO and an adatom, a finer k-mesh than the energies' moved an energy of adsorption by up to 0.03 eV (1.4%), a wider cell (where the site was the same) by 0.010 eV (0.5%), and more held layers by 0.12 eV (6.2%), where the percentages are of those energies' mean size. Its low work function can bring the program's warning of density in the vacuum, but 7.5 Å more vacuum moved the energies of NH₃, NH₂ and Br by under 0.001 eV (0.1% of their binding). Vibrations are taken on a rigid slab, so by the reduced mass the stretch of a bond to one of its N, other than H's, can be a quarter or more too low.", "method": "Plane-wave PAW DFT in our DFT code. rev-vdW-DF2 made the structures and vibrations, from starts that learned potentials proposed, and r²SCAN+rVV10, optB88-vdW and RPBE are single points on those structures. optB88-vdW is close kin to rev-vdW-DF2, so their agreement shows little, and RPBE has no dispersion, so it binds large fragments too weakly. A star marks what is adsorbed. Each fragment is alone in its cell on a clean face, where a film that grows is crowded and rough. Energies are electronic, with no zero-point energy unless they say so. The slab is Ti48N48, with its lowest 48 atoms held, in a cell of 1.07 nm² by 25 Å, with a dipole correction. Its k-mesh is 2×2 shifted for structures and 3×3 for energies, which are extrapolated from a Gaussian smearing of 0.2 eV. Each energy had a search for lower electronic states. rev-vdW-DF2's also tested for a magnet, and the other methods have spin only where it found one. Wavenumbers are with the slab held still, so by the reduced mass the stretch of a bond to one of its atoms is too low, by up to about half where that atom is much the lighter. Reactants and products are each at their lowest found, and apart, from runs that aren't among those timed here. Atoms count as bonded within 1.22 times the sum of their covalent radii plus 0.1 Å, and hollows of different stacking aren't told apart.", "search": "The learned potential PET-MAD began 18 scans and 40 guesses with the bonds half made, and refined the lowest, which it also tried at 24 other places. Another learned potential climbed from 32 copies of the lowest tops. DFT tried 2 of the lowest paths, and a lower one may exist. Moves between sites and conformers are taken to be faster than the step. One calculator jumped between all these structures, which is the likely cause of any warning on its trajectory's energy.", "known_errors": ["Against 15 barriers of small molecules on Ru, Rh, Ir and NiAl, derived from measurements (three are those of functionals that match molecular beams, one of them RPBE), the mean absolute error was 0.41 eV (46% of the mean size) in rev-vdW-DF2, 0.50 (55%) in r²SCAN+rVV10, 0.35 (39%) in optB88-vdW and 0.16 (18%) in RPBE. On average rev-vdW-DF2 put the 7 from the gas 0.56 eV (77%) too low, the 5 splittings on the surface 0.29 eV (31%) too low and the 3 recombinations 0.28 eV (22%) too high. In rev-vdW-DF2, 29 differences between them of over 0.2 eV (0.87 on average) were 58% off, and 86% had the right sign. So rev-vdW-DF2 missed our pass mark (0.2 eV and 25%, with differences under 50% off and 85% right in sign). RPBE met it. Trends between faces are barely tested. No measured case had a halogen, a precursor or a large ligand, or was on Mo or a silicide.", "In all 26 whole reactions that were checked against tabulated enthalpies (of metal halides, carbonyls and RuO₄), all four methods put the way from the gaseous precursor to the film too far uphill, by a mean 1.6 to 1.9 eV a molecule (47% to 57% of the mean size). Their spread doesn't show this error, and how it's shared among the steps is unknown.", "A random 162 steps were searched again on PET-MAD alone, about three times as hard and from another seed. In rev-vdW-DF2 its top was over 0.1 eV lower (about 14% of a typical barrier) in 24, and that much higher in 11. Only 10 of the lower ones were converged saddles that lead to the products, and those were at most 0.5 eV lower.", "As a test of the program alone, VASP made r²SCAN+rVV10 single points on the same structures for 1099 steps of smaller fragments without spin. Its barriers differed from our DFT code's by a mean 0.004 eV (0.6% of their mean size), and by at most 0.03."], "outcome": "The top is a saddle that was converged on DFT's forces, with a negative curvature along its mode. DFT relaxations from its two sides gave the structures before and after it. Those could stop at 0.05 eV/Å, so either may be a shelf and no true minimum.", "top_above_the_reactants_eV": {"rev-vdW-DF2": 1.15, "r²SCAN+rVV10": 1.19, "optB88-vdW": 1.22, "RPBE": 1.22, "range": "0.07 eV, 6% of their mean size (0.07 eV without RPBE)"}, "reaction_energy_eV": {"rev-vdW-DF2": 0.47, "r²SCAN+rVV10": 0.3, "optB88-vdW": 0.37, "RPBE": 0.42, "range": "0.17 eV, 44% of their mean size (0.17 eV without RPBE)", "signs": "agree"}, "rates": {"about": "By transition-state theory, at kT/h over the highest in free energy of the top and the two sides, with no tunnelling, diffusion or count of equivalent paths. Where two fragments meet, a constant is per site, and is to be multiplied by both coverages. The adsorbate's atoms vibrate harmonically on a rigid slab, with imaginary modes and those under 50 cm⁻¹ raised to that, which understates the entropy of what is loosely bound.", "°C": [200, 300, 400], "forward": {"rev-vdW-DF2_zero_point_change_to_the_top_eV": -0.16, "rev-vdW-DF2_prefactor_over_the_top_at_300_°C_per_s": "4.8e+12", "log10_rate_constant_per_s": {"rev-vdW-DF2": [2.1, 4.0, 5.3], "r²SCAN+rVV10": [1.7, 3.6, 5.0], "optB88-vdW": [1.4, 3.4, 4.8], "RPBE": [1.3, 3.3, 4.8], "range": [0.8, 0.7, 0.5], "range_without_RPBE": [0.7, 0.6, 0.5]}}, "backward": {"rev-vdW-DF2_zero_point_change_to_the_top_eV": 0.03, "rev-vdW-DF2_prefactor_over_the_top_at_300_°C_per_s": "5.1e+12", "log10_rate_constant_per_s": {"rev-vdW-DF2": [5.1, 6.5, 7.4], "r²SCAN+rVV10": [3.0, 4.7, 5.9], "optB88-vdW": [3.4, 5.0, 6.1], "RPBE": [3.9, 5.4, 6.5], "range": [2.1, 1.8, 1.5], "range_without_RPBE": [2.1, 1.8, 1.5]}}}, "in_rev-vdW-DF2": {"apart": {"Ti(N(CH3)2)2(NH2)Cl*": "Ti to 1 N and 4 Ti; N to 1 Ti (×3); Cl to 1 Ti", "Ti(N(CH3)2)2(NH)Cl*": "Ti to 1 N and 4 Ti; N to 1 Ti (×3); Cl to 1 Ti", "H*": "H to 1 Ti"}, "along_the_path": {"before": {"eV_against_the_top_on_the_structures_mesh": -1.15, "parting_N21–H22_Å": 1.02, "bonded": "Ti to 1 N and 4 Ti; N to 1 Ti (×3); Cl to 1 Ti"}, "top": {"eV_against_the_top_on_the_structures_mesh": 0.0, "parting_N21–H22_Å": 1.39, "bonded": "Ti to 1 N and 4 Ti; N to 1 Ti (×3); Cl to 1 Ti; H to 1 N and 1 Ti"}, "after": {"eV_against_the_top_on_the_structures_mesh": -0.32, "parting_N21–H22_Å": 2.08, "bonded": "Ti to 1 N and 4 Ti; N to 1 Ti (×3); Cl to 1 Ti; H to 1 N"}}, "at_the_top": {"bonds_to_the_slab_Å": {"Ti1–N(s)": [1.93], "Ti1–Ti(s)": [2.92, 2.96, 3.02, 3.05], "N6–Ti(s)": [2.24], "N15–Ti(s)": [2.27], "Cl20–Ti(s)": [2.58], "N21–Ti(s)": [2.11], "H22–N(s)": [1.29], "H22–Ti(s)": [2.02]}, "own_bonds_Å": {"Ti1–N6": 2.18, "C2–N6": 1.47, "N6–C7": 1.47, "Ti1–N15": 2.19, "C11–N15": 1.47, "N15–C16": 1.47, "Ti1–Cl20": 2.45, "Ti1–N21": 1.92}, "bader_charge_e": -0.62, "bader_charges_e": {"Ti1": 1.83, "C2": 0.3, "N6": -1.15, "C7": 0.31, "C11": 0.31, "N15": -1.14, "C16": 0.31, "Cl20": -0.69, "N21": -1.32}, "work_function_eV": {"clean": 3.17, "with_it": 3.33}, "d_band_centre_of_the_bonded_atoms_when_clean_eV": 0.79, "largest_move_of_a_slab_atom_Å": 0.19, "wavenumbers_cm-1": "1468i 86 102 115 141 157 162 168 189 195 211 225 243 261 276 279 298 303 328 331 358 366 402 417 456 502 522 548 633 657 903 912 1007 1012 1061 1065 1084 1090 1104 1112 1141 1187 1192 1364 1369 1392 1395 1417 1418 1432 1432 1437 1441 1447 1450 1500 2779 2791 2830 2850 2881 2888 2890 2895 3043 3043 3052 3078 3394", "structure_Å": "Ti1 0.00 0.00 1.98; C2 0.43 3.09 2.87; H3 0.51 2.94 3.96; H4 0.04 4.12 2.71; H5 1.44 3.02 2.45; N6 -0.48 2.11 2.25; C7 -1.80 2.38 2.83; H8 -2.55 1.68 2.45; H9 -2.13 3.42 2.61; H10 -1.77 2.29 3.94; C11 -0.29 -3.04 2.90; H12 -0.01 -4.08 2.63; H13 -1.33 -2.87 2.62; H14 -0.22 -2.97 4.00; N15 0.63 -2.08 2.25; C16 1.96 -2.48 2.74; H17 2.75 -1.84 2.34; H18 2.16 -3.54 2.45; H19 2.01 -2.44 3.84; Cl20 2.30 0.61 2.53; N21 -1.81 -0.64 1.99; H22 -1.73 -1.76 1.16; H23 -2.56 -0.73 2.68; Ti(s) 0.56 -2.06 -0.01; Ti(s) -0.37 2.25 0.01; Ti(s) 2.21 0.55 -0.04; Ti(s) -2.14 -0.19 -0.05; N(s) 0.06 0.09 0.05; N(s) -1.61 -2.42 0.06"}}, "run_times": ["a search for a fragment's poses with the learned potential PET-MAD (119 atoms): 880 s on 16 vCPUs (Intel Xeon).", "a search for a step's saddles with the learned potential PET-MAD (119 atoms): 774 s on 16 vCPUs (Intel Xeon).", "rev-vdW-DF2 search for a saddle and its ends in our DFT code, with the learned potential PET-MAD choosing the steps (119 atoms): 692 s on 16 vCPUs (AMD EPYC).", "rev-vdW-DF2 relaxation of a slab in our DFT code (96 atoms): 72 s on 16 vCPUs (Intel Xeon).", "rev-vdW-DF2 single point on a slab in our DFT code, with a search for lower electronic states, 3 runs (96 to 119 atoms): 53 to 339 s each on 16 vCPUs (AMD EPYC, Intel Xeon).", "r²SCAN+rVV10 single point on a slab in our DFT code, with a search for lower electronic states, 2 runs (96 to 119 atoms): 141 to 268 s each on 16 vCPUs (AMD EPYC).", "optB88-vdW single point on a slab in our DFT code, with a search for lower electronic states, 2 runs (96 to 119 atoms): 53 to 99 s each on 16 vCPUs (AMD EPYC).", "RPBE single point on a slab in our DFT code, with a search for lower electronic states, 2 runs (96 to 119 atoms): 125 to 197 s each on 16 vCPUs (Intel Xeon).", "searches for saddles and their ends with a learned potential, and not DFT (119 atoms): 18 s on one shared H100.", "rev-vdW-DF2 force constants of an adsorbate by finite differences in our DFT code, 4 runs (119 atoms): 471 to 1,759 s each on 16 vCPUs (AMD EPYC, Intel Xeon)."]}